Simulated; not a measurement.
{"kind": "a ferroelectric domain wall in a random alloy", "material": "Al₀.₉₁₇B₀.₀₈₃N", "phase": "wurtzite (P6₃mc), whose non-polar parent has flat hexagonal layers. That phase is assumed, and needn't be the stable one, nor switch in practice", "condition": "on its own relaxed lattice", "wall": "180° wall on (10-10), the zigzag inversion boundary IDB*", "method": "Plane-wave PAW DFT at 0 K, with no applied field and no zero-point energy, in the DFT code, whose builds are named with the runs below. The main method is r²SCAN+rVV10, on whose forces the structures were relaxed. The periodic cell has 216 sites and two walls, and is 24 Å long. It holds one random arrangement (number 1), with the guests spread evenly over the planes, and its lattice is the single domain's, relaxed in the host's shape. The wall's energy is the mean of four walls, from two cells in which the domains have changed places, so that the alloy's local preference for either domain cancels. One wall was then put at four places, 2.7 Å apart, which climbing elastic bands join, with the wall held flat, so that all the rows of atoms in one plane reverse together. A wall that moves row by row meets lower barriers. The learned potential PET-MAD proposed starts and steps. It relaxed 6 shaken copies of each single domain, 11 of each place of the wall and several starting paths for each band, and DFT tried the lowest. A copy of a single domain in which a row had reversed wasn't counted, though in a rich alloy one can be lower. The values in r²SCAN, PBEsol, LDA and HSE06 are single points on the main method's structures, stretched as each one's lattice of the pure host is, which tend to agree better than separate relaxations would. In a rich alloy the pure host's stretch leaves the other methods under stress. The DFT code's energies are on a shifted 2×2×1 k-mesh, at a cutoff of 540 eV (510 in HSE06). Its search for lower electronic states was on for each of those points, which were closed shells, without spin.", "numerical_checks": "One arrangement in a small cell is only a sample. Along one series of AlScN the wall's energy strayed from a smooth trend by up to about 20%. Barriers hold only for the cell that is named, since in AlN eight lone defects' effects on one changed by 100% of their mean size, on average, in a cell of twice the area.", "series": ["The 180° wall on (10-10), the zigzag inversion boundary IDB*, in AlN alloyed with B, in arrangement 1, changing the share of its Al that is replaced", "The 180° wall on (10-10), the zigzag inversion boundary IDB*, in AlN with about 8% of its Al replaced, in arrangement 1, changing the guests"], "lab_check": "No measured barrier or binding energy was found, nor any directly measured wall energy, so those are unchecked. The main method met five of six marks on walls' structure and gap, which were set beforehand. At GaN's (10-10) wall one domain's Ga layers lie 7.5 pm along c from the other's N layers, against a measured 8 ± 1 (7% less), and the wall expands by 4.7 pm, against 0 ± 4, which is the miss (1.7% of the planes' spacing; Labat et al., doi:10.1021/acsnano.5b03857). That plane is lower than (11-20), as is seen. The gap there is unchanged within 0.4%, where luminescence suggests a fall of 0.55% (arXiv:1607.04036). That met its mark only barely, so small changes of a gap shouldn't be trusted. In GaN with 31% Sc, the steps between facing columns are 2% larger for the metals, and 15% smaller for N, than those imaged in a film that its authors modelled at that share (arXiv:2312.08645).", "wall_energy_mJ_per_m2": {"r²SCAN+rVV10": 244, "r²SCAN": 231, "PBEsol": 242, "LDA": 256, "HSE06": 234}, "mean_barrier_of_the_three_steps_in_both_directions_mJ_per_m2": {"r²SCAN+rVV10": 513, "r²SCAN": 511, "PBEsol": 471, "LDA": 497, "HSE06": 507}, "agreement": "The methods agree on the sign of the wall's energy, and span 10% of the largest value. The methods agree on the sign of the mean barrier to one step of the wall, and span 8% of the largest value.", "frame": "The wall lies in the xy plane, with the domain A above it and B below, and a step moves it upwards, so that B grows. From the non-polar parent, A's cations are shifted against its anions towards +x, and B's towards −x, and at a 90° wall both towards +z as well. A row is a line of atoms along x.", "steps": [{"band": 1, "cations_in_the_rows_that_reverse": {"Al": 11, "B": 1}, "barrier_upwards_and_downwards_eV": {"r²SCAN+rVV10": [2.787, 3.163], "r²SCAN": [2.785, 3.167], "PBEsol": [2.576, 2.934], "LDA": [2.682, 3.04], "HSE06": [2.753, 3.144]}}, {"band": 2, "cations_in_the_rows_that_reverse": {"Al": 11, "B": 1}, "barrier_upwards_and_downwards_eV": {"r²SCAN+rVV10": [2.859, 2.854], "r²SCAN": [2.857, 2.851], "PBEsol": [2.635, 2.632], "LDA": [2.736, 2.733], "HSE06": [2.823, 2.817]}}, {"band": 3, "cations_in_the_rows_that_reverse": {"Al": 11, "B": 1}, "barrier_upwards_and_downwards_eV": {"r²SCAN+rVV10": [2.95, 2.694], "r²SCAN": [2.944, 2.69], "PBEsol": [2.729, 2.473], "LDA": [2.833, 2.573], "HSE06": [2.912, 2.646]}}], "in_r²SCAN+rVV10": {"lattice_Å": {"a": 3.061, "c": 4.909}, "shift_between_the_domains_as_a_share_of_the_pure_host's": 0.993, "wall's_area_in_the_cell_Å2": 90.2, "pure_host's_wall_energy_mJ_per_m2": 257, "bonds_and_charges": {"about": "An ion's neighbours are the counter-ions within 1.27 times the mean of its three shortest bonds.", "in_a_single_domain": {"Al": {"ions_by_number_of_neighbours": {"4": 99}, "shortest_mean_longest_bond_Å": [1.837, 1.884, 1.948], "least_and_most_Bader_charge": [2.49, 2.51]}, "N": {"least_and_most_Bader_charge": [-2.51, -2.28]}, "B": {"ions_by_number_of_neighbours": {"4": 9}, "shortest_mean_longest_bond_Å": [1.62, 1.661, 1.75], "least_and_most_Bader_charge": [2.18, 2.21]}}, "within_2.9_Å_of_the_walls": {"Al": {"ions_by_number_of_neighbours": {"4": 44}, "shortest_mean_longest_bond_Å": [1.82, 1.877, 1.957], "least_and_most_Bader_charge": [2.49, 2.51]}, "N": {"least_and_most_Bader_charge": [-2.52, -2.41]}, "B": {"ions_by_number_of_neighbours": {"4": 4}, "shortest_mean_longest_bond_Å": [1.623, 1.65, 1.694], "least_and_most_Bader_charge": [2.2, 2.22]}}}}, "gap_on_the_k-mesh,_which_misses_Γ,_in_a_single_domain_and_with_the_walls_eV": {"r²SCAN+rVV10": [5.55, 5.43], "HSE06": [6.3, 6.2]}, "structure_in_r²SCAN+rVV10": {"about": "The atoms within 2.9 Å of the plane where the domains were joined, in Å.", "cell": [[9.819, 0.0, 0.0], [0.0, 9.183, 0.0], [-0.065, 1.52, 23.899]], "atoms": ["Al -0.387 6.181 -1.730", "N 2.741 6.153 -1.745", "Al -0.377 -0.043 -1.729", "N 2.746 -0.001 -1.834", "Al -0.340 3.046 -1.762", "N 2.682 3.038 -1.796", "Al 4.606 6.163 -1.818", "N 7.518 6.311 -1.662", "Al 4.605 -0.037 -1.848", "N 7.520 -0.176 -1.668", "Al 4.559 3.058 -1.783", "N 7.599 3.044 -1.729", "Al 2.168 7.701 -0.894", "N 0.297 7.656 -0.878", "Al 2.167 1.481 -0.899", "N 0.243 1.511 -0.894", "Al 2.118 4.601 -0.940", "N 0.194 4.609 -0.923", "B 6.925 7.657 -0.907", "N 5.299 7.662 -0.977", "Al 7.011 1.471 -0.871", "N 5.113 1.506 -0.943", "Al 7.050 4.641 -0.883", "N 5.145 4.608 -0.946", "Al 0.372 7.689 0.961", "N 2.309 7.834 1.014", "Al 0.363 1.490 0.964", "N 2.299 1.350 1.013", "Al 0.309 4.597 0.937", "N 2.224 4.597 0.927", "Al 5.199 7.674 0.886", "N 7.109 7.662 0.735", "Al 5.128 1.500 0.939", "N 7.047 1.497 0.996", "Al 5.212 4.600 0.935", "N 7.122 4.605 0.990", "B 2.824 9.164 1.788", "N -0.296 9.178 1.786", "Al 2.780 3.022 1.794", "N -0.245 3.043 1.789", "Al 2.794 6.173 1.800", "N -0.253 6.147 1.780", "Al 7.679 9.123 1.760", "N 4.466 9.157 1.802", "Al 7.687 3.036 1.812", "N 4.641 3.067 1.798", "Al 7.691 6.196 1.770", "N 4.671 6.144 1.805"]}, "run_times": ["r²SCAN+rVV10 relaxation of the unit cell, with starts or steps proposed by the learned potential PET-MAD, and its Berry phases (4 atoms): 26 s on 8 vCPUs (AMD EPYC).", "r²SCAN+rVV10 relaxations and elastic bands of a clean wall in the DFT code, with starts or steps proposed by the learned potential PET-MAD (36 atoms): 259 s on 8 vCPUs (AMD EPYC).", "r²SCAN+rVV10 single points, with a search for lower electronic states, 2 runs (36 to 216 atoms): 39 to 896 s each on 8 vCPUs (AMD EPYC).", "r²SCAN+rVV10 relaxations of the alloy's two single domains, in the DFT code, with starts or steps proposed by the learned potential PET-MAD (216 atoms): 284 s on 8 vCPUs (AMD EPYC).", "r²SCAN+rVV10 relaxations of the alloy with the wall at one place, in the DFT code, with starts or steps proposed by the learned potential PET-MAD, 5 runs (216 atoms): 129 to 163 s each on 8 vCPUs (AMD EPYC).", "r²SCAN+rVV10 elastic bands of one step of the wall, in the DFT code, with starts or steps proposed by the learned potential PET-MAD, 3 runs (216 atoms): 1,317 to 1,853 s each on 8 vCPUs (AMD EPYC).", "r²SCAN relaxation of the unit cell, with starts or steps proposed by the learned potential PET-MAD, and its Berry phases (4 atoms): 22 s on 8 vCPUs (AMD EPYC).", "r²SCAN single points, with a search for lower electronic states (216 atoms): 354 s on 8 vCPUs (AMD EPYC).", "PBEsol relaxation of the unit cell, with starts or steps proposed by the learned potential PET-MAD, and its Berry phases (4 atoms): 20 s on 8 vCPUs (AMD EPYC).", "PBEsol single points, with a search for lower electronic states (216 atoms): 253 s on 8 vCPUs (AMD EPYC).", "LDA relaxation of the unit cell, with starts or steps proposed by the learned potential PET-MAD, and its Berry phases (4 atoms): 17 s on 8 vCPUs (AMD EPYC).", "LDA single points, with a search for lower electronic states (216 atoms): 310 s on 8 vCPUs (AMD EPYC).", "HSE06 relaxation of the unit cell, with starts or steps proposed by the learned potential PET-MAD (4 atoms): 19 s on 8 vCPUs (AMD EPYC).", "HSE06 single points, with a search for lower electronic states (216 atoms): 115 s on one H200."]}